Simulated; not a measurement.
{"formula": "Ag5Zn4Sn", "space_group": "P4/mmm", "property": "relaxed structure and formation energy", "method": {"name": "r²SCAN", "program": "dft", "known_error": "On alloys and other crystals with few anions or none in our tests, it missed measured formation enthalpies by 0.05 eV per atom and volumes by 1.5% on average. Its competing phases and elements may have used any of our builds. Put on one zero, their energies agreed within 0.13 meV per atom in nine of ten, but about one magnetic run in fifty ended in another state."}, "notes": ["The values with spin–orbit coupling rest on a further run, with no atom moved. All the others leave it out.", "The hull is built from a list of measured and predicted phases of these elements, in the same method. Most of those were relaxed by a learned potential and then loosely by DFT, which in a few left the potential's cell as it was.", "In our tests the cohesive energies of 22 transition metals missed by 0.4 eV per atom on average, and a compound carries its elements' errors in proportion.", "The states at the Fermi level are averaged over about 0.1 eV.", "A label such as Ag1 counts that element's sites, in the structure's order.", "The formation energy is relative to fcc Ag, hcp Zn and grey Sn.", "Our list of phases has no other structure of this formula, so none was compared.", "r²SCAN puts grey tin, the reference for Sn, about 0.1 eV per atom too far below white tin, the metal (against the real difference in Mehl et al., arXiv:2010.07168). So a metal's formation energy can be about 0.1 eV too high for each Sn atom, as our fit to measured intermetallics also finds, with a wide scatter. That changes its energy above the hull only where elemental Sn is a competing phase."], "structure": {"cell": {"a": 3.039, "c": 18.245}, "sites": [["Ag", "1a", 0, 0, 0], ["Ag", "2g", 0, 0, 0.1837], ["Ag", "2g", 0, 0, 0.3685], ["Zn", "2h", 0.5, 0.5, 0.0922], ["Zn", "2h", 0.5, 0.5, 0.2768], ["Sn", "1d", 0.5, 0.5, 0.5]], "relaxed_in": "r²SCAN", "before_relaxation": {"source": "a calculated one from the Alexandria database", "space_group": "P4/mmm", "cell": {"a": 2.971, "c": 19.848}, "sites": [["Ag", "1a", 0, 0, 0], ["Ag", "2g", 0, 0, 0.1869], ["Ag", "2g", 0, 0, 0.3741], ["Zn", "2h", 0.5, 0.5, 0.0933], ["Zn", "2h", 0.5, 0.5, 0.2821], ["Sn", "1d", 0.5, 0.5, 0.5]]}}, "values": {"formation_energy_eV_per_atom": 0.019, "energy_above_hull_meV_per_atom": 59, "cohesive_energy_eV_per_atom": 2.33, "band_gap_eV": 0.0, "states_at_fermi_level_per_eV_per_atom": 0.26, "unenhanced_sommerfeld_coefficient_mJ_per_K2_per_mol_of_atoms": 0.62, "density_g_per_cm3": 9.06, "volume_Å3_per_atom": 16.85, "magnetic_order": "none", "formation_energy_with_spin_orbit_eV_per_atom": 0.019, "band_gap_with_spin_orbit_eV": 0.0, "states_at_fermi_level_with_spin_orbit_per_eV_per_atom": 0.26, "dimensions_of_bonding": 3, "is_polar": false, "nearest_neighbours_Å": {"Ag–Zn": 2.72, "Sn–Sn": 3.04}, "neighbours": {"Ag1": "8 Zn at 2.73 Å and 4 Ag at 3.04 Å", "Ag2": "8 Zn (4 at 2.72 and 4 at 2.74 Å) and 4 Ag at 3.04 Å", "Ag3": "4 Zn at 2.72 Å, 4 Ag at 3.04 Å and 4 Sn at 3.22 Å", "Zn1": "8 Ag (4 at 2.72 and 4 at 2.73 Å) and 4 Zn at 3.04 Å", "Zn2": "8 Ag (4 at 2.72 and 4 at 2.74 Å) and 4 Zn at 3.04 Å", "Sn": "4 Sn at 3.04 Å and 8 Ag at 3.22 Å [cuboctahedron]"}, "lowest_mixture_of_other_formulas": [{"formula": "Ag6Zn7", "space_group": "R-3m", "share_of_atoms": 0.487, "formation_energy_eV_per_atom": -0.052, "structure_is_from": "Alexandria"}, {"formula": "Ag2Zn", "space_group": "P-62m", "share_of_atoms": 0.412, "formation_energy_eV_per_atom": -0.038, "structure_is_from": "Alexandria"}, {"formula": "Sn", "share_of_atoms": 0.1}], "energy_above_that_mixture_meV_per_atom": 59}, "notes_on_the_results": {"notes": ["DFT reaches this structure both by itself and after a learned potential has taken the relaxation's first steps. No distortion of lower symmetry was looked for, except any that an order of spins or orbitals brings, so the crystal may be unstable against one.", "No lower state came from starting with parallel spins."]}, "run_times": {"relaxation_and_ground_state": ["The learned potential PET-MAD, first guess at the structure, which DFT may not use (10 atoms): 10 s on 4 vCPUs (Intel Xeon).", "r²SCAN single point, 6 runs (10 atoms): from 7 s (50 k-points, spin-polarised) to 13 s (256 k-points, spin-polarised, light settings) on 4 vCPUs (AMD EPYC), summing to 58 s.", "r²SCAN relaxation, 4 runs (10 atoms): from 10 s (256 k-points, 8 steps) to 27 s (288 k-points, 17 steps) on 16 vCPUs, summing to 77 s.", "r²SCAN relaxation, 2 runs (10 atoms, 98 k-points): 9 s (2 steps) and 11 s (6 steps) on 4 vCPUs (AMD EPYC).", "r²SCAN single point with band energies (10 atoms, 324 k-points, bands at 162 k-points): 15 s on 16 vCPUs (Intel Xeon).", "r²SCAN single point with density of states (10 atoms, 98 k-points, 784-point k-mesh for the density of states): 16 s on 4 vCPUs (AMD EPYC).", "r²SCAN+SOC single point with density of states (10 atoms, 98 k-points, 784-point k-mesh for the density of states): 33 s on 16 vCPUs (Intel Xeon).", "Together these used 40 vCPU-minutes."]}}